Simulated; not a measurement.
{"formula": "Li5USe5", "space_group": "C2/m", "property": "band gap", "method": {"name": "HSE06, without phonons or spin–orbit coupling", "program": "dft", "known_error": "We have no test on such magnets, and in our tests on four magnetic dioxides of actinides HSE06 missed the measured gap by 0.3 eV on average."}, "notes": ["Whether the gap is direct is judged in the zone of the magnetic cell, which is twice as large as the crystal's primitive cell and folds its bands.", "Spin–orbit coupling, which is left out, splits a partly filled f shell, and may change this gap markedly.", "The remaining notes are on the crystal's structure and ground state.", "A partly filled 5f shell has several states in r²SCAN, and a calculation can end in one that is up to 0.1 eV per atom above the lowest, with another gap and another ranking of the magnetic orders.", "The ground state's moments on uranium are the spins alone, without the orbital moments that spin–orbit coupling brings. The real moments on uranium, and their order, may be quite different, or they may vanish.", "r²SCAN puts the filled 5f levels of uranium too high and the empty ones too low, so the real gap may be much wider than r²SCAN's.", "r²SCAN can choose the wrong magnetic order, or give one to a crystal that really has none."], "structure": {"cell": {"a": 12.709, "b": 5.507, "c": 7.73, "beta": 109.83}, "sites": [["Li", "2a", 0, 0, 0], ["Li", "4i", 0.3091, 0, 0.633], ["Li", "4i", 0.3089, 0, 0.1812], ["U", "2c", 0, 0, 0.5], ["Se", "2d", 0, 0.5, 0.5], ["Se", "4i", 0.1505, 0, 0.3183], ["Se", "4i", 0.1686, 0, 0.8295]], "relaxed_in": "r²SCAN", "starting_structure": "a calculated one from the Alexandria database"}, "values": {"band_gap_eV": 1.93, "gap_type": "indirect", "least_direct_gap_eV": 1.98, "band_gap_with_spin_orbit_eV": null}, "ground_state": {"method": "r²SCAN", "program": "dft", "energy_above_hull_meV_per_atom": 38, "band_gap_eV": 1.27, "band_gap_with_spin_orbit_eV": 1.05, "magnetic_order": "antiferromagnetic"}, "notes_on_the_results": {"notes": ["HSE06 with spin–orbit coupling isn't set up here for magnets. The change that the coupling makes in r²SCAN would leave a gap of 1.72 eV, but what it does to this partly filled shell there needn't hold in HSE06."]}, "run_times": {"this_property": ["HSE06 single point with band energies, 2 runs (22 atoms, 18 k-points, bands at 9 k-points, spin-polarised): 8.8 to 12 min each on 32 vCPUs (Intel Xeon).", "PBEsol+U single point, 2 runs (22 atoms, 8 k-points, spin-polarised): 38 s to 1.7 min each on 4 vCPUs (Intel Xeon).", "PBEsol+U single point (22 atoms, 8 k-points, spin-polarised): 47 s on 16 vCPUs (AMD EPYC).", "PBEsol+U search for the lowest filling of the orbitals (22 atoms, 8 k-points, spin-polarised, light settings): 2.6 min on 4 vCPUs (Intel Xeon).", "Together these used 11 vCPU-hours."]}}